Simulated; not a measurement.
{"material": "amorphous Zr₄₈Ta₂₅Si₁₆Y₁₁ oxide", "family": "amorphous high-κ oxides", "design": {"base": "Zr", "second": "Y", "second_percent": 11, "third": "Ta", "third_percent": 25, "fourth": "Si", "fourth_percent": 16, "nitrogen": 0}, "nominal_atomic_percent": {"O": 67.43, "Si": 5.21, "Ta": 8.14, "Y": 3.58, "Zr": 15.64}, "method": "One cell of this glass, which learned potentials quenched from the melt and DFT then relaxed. One cell's values scatter about the glass's. Springs kept the hot anions from pairing. So fast a quench leaves more disorder than a real glass has, and the composition may really crystallise or unmix. VASP then calculated the cells in r²SCAN+rVV10 at one k-point, without spin. A cell counts as relaxed if no force is over 0.15 eV/Å. A learned potential proposes how the ions follow a strain or a field, and directions in which it slides are pinned. That can leave one cell's modulus a fifth too high. The moduli are Voigt's averages, an upper bound. Neighbours are counted within 1.32 times the cation's usual distance to its three nearest anions, and their means are over the cations. The mean bond length averages each kind of bond's median. The formation energy is from the elements' crystals and molecules, whose runs had their own cutoff and k-meshes, with no correction. The electrons' responses are plain r²SCAN's. The spectrum is of independent electrons on a finer mesh, with the empty bands raised by HSE06's shift. Tauc's line is fitted where α is 30,000 to 200,000 per cm, and no gap is given where it ends well below the cells' lowest transitions. The index is at 633 nm, from ε∞ in a finite field, with that spectrum's dispersion.", "check_against_measurements": {"summary": "Against measurements on dense films and bulk glasses of oxides and oxynitrides, this method's mean error, and its root-mean-square error in a change, were: density 1% low and 5% (45 cases); Young's modulus 18% low and 21% (29 cases); index 1% high and 3% (34 cases); dielectric constant κ 3% low and 37% (76 cases); Tauc gap 13% low and 23% (31 cases, and 1 with no value). Over amorphous materials of all sorts, they were 1% high and 2% for 50 bond lengths, and 1% high and 13% for 53 coordination numbers. No formation energy or thermal conductivity was compared.", "properties": {"density": {"bar": "met", "least_change_taken_as_resolved": "12%"}, "Young's modulus": {"bar": "missed, with an error in a change of 21% (23% among films), against a bar of 11% and 64% for predicting no change", "least_change_taken_as_resolved": "26%"}, "refractive index": {"bar": "missed, with an error in a change of 4.1% among films, against a bar of 3.5% and 19% for predicting no change", "least_change_taken_as_resolved": "7%"}, "dielectric constant κ": {"bar": "missed, with an error in a change of 37% (45% among films), against a bar of 15% and 90% for predicting no change", "least_change_taken_as_resolved": "57%"}, "Tauc gap": {"bar": "missed, with an error in a change of 23%, against a bar of 9% and 39% for predicting no change", "least_change_taken_as_resolved": "26%"}, "mean bond length": {"bar": "missed, with an error in a change of 2.7% among films, against a bar of 2% and 22% for predicting no change", "least_change_taken_as_resolved": "4%"}, "mean coordination number": {"bar": "missed, with an error in a change of 13% (15% among films), against a bar of 10% and 69% for predicting no change", "least_change_taken_as_resolved": "17%"}}}, "known_limit": "In the comparison with measurements, five of nine films with much La or Zr had a calculated κ of 1.6 to 1.8 times the measured one, though two of LaLuO₃ had a third too little. So a rise in κ that comes from adding either may not be real.", "atoms_in_the_cell": {"O": 68, "Si": 5, "Ta": 8, "Y": 4, "Zr": 16}, "density_g_per_cm3": 5.858, "youngs_modulus_gpa": 131.752, "mean_coordination": 6.212, "mean_bond_length_angstrom": 2.074, "formation_energy_ev_per_atom": -3.424, "bulk_modulus_gpa": 104.256, "shear_modulus_gpa": 51.092, "failures": [], "structure_from_the_learned_potential": {"cubic_cell_side_angstrom": 10.849, "positions_angstrom": {"O": [[9.191, 2.591, 2.613], [4.49, 6.83, 2.563], [1.824, 8.372, 9.341], [5.599, 2.463, 8.632], [1.732, 1.711, 2.097], [10.471, 7.62, 6.879], [5.471, 10.535, 4.087], [7.317, 0.987, 6.844], [9.02, 6.28, 9.107], [7.16, 7.531, 4.432], [7.698, 4.663, 3.567], [9.625, 6.415, 4.79], [0.036, 4.396, 5.914], [2.239, 6.026, 2.748], [6.526, 9.835, 8.342], [9.958, 8.917, 9.734], [7.971, 3.175, 8.623], [7.536, 2.516, 0.528], [3.118, 3.613, 5.08], [3.394, 3.615, 2.543], [6.411, 8.964, 2.662], [4.882, 10.775, 6.651], [2.86, 1.958, 9.416], [4.367, 8.89, 9.581], [7.795, 0.317, 1.976], [10.415, 5.234, 2.272], [0.499, 5.937, 10.263], [0.502, 0.044, 8.403], [4.828, 1.668, 0.745], [3.132, 6.535, 5.536], [7.889, 7.447, 6.964], [7.108, 9.551, 5.653], [10.671, 3.236, 8.286], [1.784, 10.407, 10.742], [7.602, 6.755, 1.481], [8.791, 3.162, 6.084], [0.26, 1.835, 6.051], [5.324, 2.778, 6.02], [6.431, 9.934, 0.197], [6.691, 7.693, 9.76], [2.992, 9.404, 3.496], [10.409, 10.177, 1.331], [3.72, 1.26, 3.858], [6.938, 5.031, 10.108], [2.422, 9.389, 6.255], [9.001, 0.557, 9.954], [3.32, 3.918, 7.661], [6.424, 2.08, 2.914], [1.685, 4.439, 0.859], [9.474, 8.865, 3.548], [3.986, 4.352, 10.547], [5.253, 5.045, 4.437], [1.673, 6.238, 7.904], [1.095, 0.109, 4.303], [9.689, 3.963, 0.24], [2.687, 1.048, 6.168], [0.314, 1.813, 10.776], [4.721, 8.424, 4.945], [3.855, 10.119, 1.095], [1.525, 8.305, 1.545], [2.95, 6.753, 0.321], [1.197, 7.79, 4.148], [9.83, 9.774, 5.958], [0.456, 3.37, 3.659], [10.025, 7.339, 0.981], [6.553, 4.759, 6.962], [5.554, 4.595, 1.722], [4.926, 6.511, 7.681]], "Si": [[6.193, 8.964, 4.323], [6.02, 9.135, 9.72], [7.828, 1.943, 2.051], [10.356, 3.106, 6.699], [6.486, 10.473, 6.873]], "Ta": [[3.676, 10.495, 5.002], [8.93, 8.096, 5.542], [7.062, 2.873, 7.041], [0.832, 6.387, 1.287], [10.674, 10.579, 10.201], [2.846, 8.729, 0.075], [3.131, 7.514, 3.85], [3.686, 5.157, 1.486]], "Y": [[8.418, 8.984, 1.523], [1.964, 4.388, 9.352], [3.274, 7.9, 7.681], [0.907, 6.292, 5.787]], "Zr": [[5.835, 3.371, 10.533], [6.978, 6.319, 8.333], [0.477, 9.485, 3.056], [2.847, 1.185, 0.498], [9.375, 2.485, 9.81], [9.547, 4.497, 4.085], [0.248, 3.105, 1.641], [6.509, 6.148, 3.02], [0.678, 10.664, 6.446], [1.885, 2.197, 4.375], [4.501, 4.969, 6.31], [5.677, 0.036, 1.938], [8.773, 5.761, 0.183], [10.811, 7.334, 8.829], [4.885, 3.158, 3.781], [3.842, 2.006, 7.657]]}}, "structure_relaxed_by_dft": {"cubic_cell_side_angstrom": 10.838, "positions_angstrom": {"O": [[9.136, 2.657, 2.654], [4.462, 6.729, 2.256], [1.859, 8.448, 9.332], [5.166, 2.553, 8.517], [1.746, 1.835, 2.093], [10.567, 7.485, 6.706], [5.318, 10.328, 4.025], [6.395, 0.951, 6.591], [9.097, 6.3, 9.084], [7.475, 7.56, 4.278], [7.417, 4.595, 3.854], [9.773, 6.453, 4.553], [10.215, 4.384, 5.914], [2.24, 5.92, 2.773], [6.578, 9.775, 8.255], [10.073, 8.86, 9.801], [7.521, 2.655, 8.858], [7.503, 2.39, 0.576], [2.404, 3.708, 5.768], [3.369, 3.632, 2.905], [6.59, 8.958, 2.545], [4.656, 9.847, 6.49], [2.458, 2.586, 9.222], [4.463, 8.833, 9.563], [7.93, 0.257, 2.024], [10.326, 5.189, 2.081], [0.411, 5.972, 10.308], [0.626, 0.092, 8.461], [4.615, 1.531, 0.664], [3.148, 6.696, 5.624], [8.013, 7.422, 6.872], [7.121, 9.508, 5.553], [10.274, 2.973, 8.186], [2.132, 10.545, 10.782], [7.693, 6.537, 1.581], [8.429, 2.633, 6.271], [0.161, 1.869, 5.881], [5.114, 3.159, 5.939], [6.488, 10.103, 0.074], [6.879, 7.745, 9.878], [3.025, 9.276, 3.606], [10.682, 10.129, 1.377], [3.831, 1.461, 4.08], [7.039, 4.971, 10.096], [2.222, 9.445, 6.202], [9.126, 0.369, 10.101], [3.662, 4.653, 7.817], [6.424, 1.925, 2.907], [1.751, 4.343, 0.892], [9.662, 8.99, 3.589], [4.113, 4.25, 10.665], [4.965, 5.213, 4.34], [1.637, 6.317, 7.887], [1.402, 0.195, 4.314], [9.645, 3.853, 0.158], [2.737, 1.079, 6.302], [0.321, 1.754, 10.81], [5.079, 7.816, 4.432], [4.146, 9.569, 1.268], [1.693, 8.258, 1.573], [2.864, 6.584, 0.225], [1.261, 7.661, 4.131], [9.867, 9.792, 6.048], [0.449, 3.564, 3.661], [10.113, 7.403, 1.133], [6.65, 4.745, 7.167], [5.561, 4.403, 1.894], [5.229, 6.963, 7.525]], "Si": [[6.308, 8.899, 4.183], [6.109, 9.139, 9.686], [7.852, 1.858, 2.09], [10.006, 2.939, 6.605], [6.242, 10.212, 6.752]], "Ta": [[3.54, 10.573, 4.976], [9.093, 8.093, 5.456], [6.709, 2.749, 7.145], [0.888, 6.415, 1.295], [0.03, 10.503, 10.256], [2.985, 8.691, 0.097], [3.215, 7.367, 3.797], [3.706, 5.008, 1.582]], "Y": [[8.597, 9.017, 1.526], [2.256, 4.881, 9.499], [3.306, 8.141, 7.594], [0.991, 5.947, 5.73]], "Zr": [[5.958, 3.301, 10.395], [7.138, 6.429, 8.339], [0.707, 9.444, 3.123], [2.637, 1.637, 0.266], [9.277, 2.317, 9.803], [9.393, 4.608, 3.955], [0.184, 3.131, 1.64], [6.407, 6.249, 3.067], [0.677, 10.765, 6.496], [1.866, 2.34, 4.353], [4.769, 5.384, 6.345], [5.683, 10.799, 1.824], [8.899, 5.731, 0.21], [0.006, 7.349, 8.701], [5.141, 3.227, 3.768], [3.385, 2.669, 7.413]]}}, "run_times": ["melt and quench on the learned potential PET-MAD-S 1.6 (with VASP's single points, to correct its pressure), 6 runs (98 to 104 atoms): 3,625 to 7,490 s each on 4 vCPUs (AMD EPYC, Intel Xeon).", "r²SCAN+rVV10 relaxation in VASP, 6 runs (98 to 104 atoms): 635 to 1,349 s each on 16 vCPUs (AMD EPYC, Intel Xeon).", "r²SCAN response to a field in VASP, 4 runs (98 to 104 atoms): 2,151 to 4,198 s each on 16 vCPUs (AMD EPYC).", "r²SCAN+rVV10 force constants in VASP, 4 runs (98 to 104 atoms): 710 to 919 s each on 16 vCPUs (AMD EPYC).", "r²SCAN+rVV10 elastic constants in VASP, 6 runs (98 to 104 atoms): 783 to 1,534 s each on 16 vCPUs (AMD EPYC, Intel Xeon).", "HSE06 levels in VASP, 4 runs (98 to 104 atoms): 182 to 401 s each on 16 vCPUs (AMD EPYC, Intel Xeon).", "r²SCAN optical spectrum in VASP, 4 runs (98 to 104 atoms): 781 to 982 s each on 16 vCPUs (AMD EPYC).", "r²SCAN response to a field in VASP (again, by damped steps, as the Born charges had missed their sum rule) (104 atoms): 2,603 s on 16 vCPUs (AMD EPYC)."]}